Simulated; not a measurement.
{"formula": "Ga2TeS2", "space_group": "Cc", "property": "spin–orbit splittings at the band edges", "method": {"name": "r²SCAN with spin–orbit coupling", "program": "dft", "known_error": "In our tests on 11 semiconductors with no atom heavier than tellurium, r²SCAN's split-off energies were typically 5% under the measured ones (in Carrier and Wei, arXiv:cond-mat/0403409), while its gaps are usually too narrow, and its spin splittings have had only one test against measurement (Sakano et al., arXiv:1205.3005)."}, "notes": ["The bands, and so the gap, were made self-consistent with spin–orbit coupling, with no atom moved.", "Coordinates of k are in the reciprocal axes of the conventional cell.", "The remaining notes are on the crystal's structure and ground state.", "The gap in r²SCAN+rVV10 is typically 20 to 30% too narrow, by our tests.", "With spin–orbit coupling a gap in r²SCAN+rVV10 is usually too narrow, so it needn't be nearer the real one than the gap without."], "caution": "Some of these results are doubtful; see the notes after them.", "values": {"r²SCAN_gap_without_the_coupling_eV": 2.01, "r²SCAN_gap_with_the_coupling_eV": 1.89, "valence_top_at": "near k = (0, 0.01, 0)", "conduction_bottom_at": "near k = (0, 0.01, 0)", "valence_spin_splitting_meV": 8, "valence_spin_splitting_coefficient_α_eV_Å": 0.28, "conduction_spin_splitting_meV": 10, "conduction_spin_splitting_coefficient_α_eV_Å": 0.38}, "structure": {"cell": {"a": 11.956, "b": 6.483, "c": 7.385, "beta": 119.77}, "sites": [["Ga", "4a", 0, 0.0707, 0], ["Ga", "4a", 0.1481, 0.4065, 0.4809], ["Te", "4a", 0.3529, 0.3598, 0.0979], ["S", "4a", 0.0313, 0.4126, 0.1149], ["S", "4a", 0.1877, 0.0886, 0.6061]], "relaxed_in": "r²SCAN+rVV10", "starting_structure": "a calculated one from the Open Quantum Materials Database"}, "ground_state": {"method": "r²SCAN+rVV10", "program": "dft", "energy_above_hull_meV_per_atom": 58, "magnetic_order": "none"}, "notes_on_the_results": {"notes": ["Without the coupling, the valence edge at Γ has three levels within 567 meV. With it, the second pair of levels there lies 189 meV lower than the first, and the third 701 meV lower. The closest fit to one threefold level has a split-off energy of 316 meV. That doesn't count as a value, since levels so far apart may be unrelated, and fit by chance.", "Without the coupling, the conduction edge isn't a threefold level that lies clear of the other bands, so it gets no split-off energy.", "Spins at the valence edge: the band's two branches lie 7.6 meV apart. The edge lies 0.013 Å⁻¹ from Γ, where time reversal makes them meet, and 2.1 meV higher than the band there. Near Γ they part by 2αk, with a linear coefficient α of 0.28 eV Å along [0 1 0], 0.14 roughly along [1 0 −3], and next to nothing at right angles to both. The spins keep mostly to one axis, roughly along [3 0 2]. Their component along it makes up 100% of their squared length, with each direction of k weighted by its splitting squared. But the spin–orbit field that splits the branches keeps less to one axis than the spins do, since they follow it more fully along some axes than along others. The field's share, which is the largest α² over the sum of α² along α's three principal axes, is 81%, and counts as the overall share. Rashba's pattern makes up 51% of the spins' squared length, with the same weights.", "Spins at the conduction edge: the band's two branches lie 10 meV apart. The edge lies 0.013 Å⁻¹ from Γ, where time reversal makes them meet, and 2.4 meV lower than the band there. Near Γ they part by 2αk, with a linear coefficient α of 0.38 eV Å along [0 1 0], 0.22 roughly along [1 0 1], and next to nothing at right angles to both. The spins circle round the point at right angles to k, in Rashba's pattern. Their component along any one axis makes up at most 78% of their squared length, with each direction of k weighted by its splitting squared. But the spin–orbit field that splits the branches keeps less to one axis than the spins do, since they follow it more fully along some axes than along others. The field's share, which is the largest α² over the sum of α² along α's three principal axes, is 74%, and counts as the overall share. Rashba's pattern makes up 91% of the spins' squared length, with the same weights.", "The remaining notes are on the crystal's structure and ground state.", "The crystal lies 58 meV per atom above another structure of this formula, one from the Materials Project in space group I4_1md."]}, "run_times": {"this_property": ["r²SCAN single point, 2 runs (10 atoms): 8 s (36 k-points) and 23 s (180 k-points) on 4 vCPUs (AMD EPYC).", "r²SCAN single point with band energies (10 atoms, 36 k-points, bands at 90 k-points): 10 s on 16 vCPUs (AMD EPYC).", "r²SCAN single point with band energies, 2 runs (10 atoms, 36 k-points): 8 s (bands at 5 k-points) and 11 s (bands at 17 k-points) on 4 vCPUs (AMD EPYC).", "r²SCAN+SOC single point with band energies (10 atoms, 36 k-points, with a search for the band edges over many further k-points): 34 s on 16 vCPUs (AMD EPYC).", "Together these used 15 vCPU-minutes."]}}